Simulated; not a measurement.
{"film": "amorphous Si₄O₅N₂", "guest": "Li", "charge": "0", "method": "Plane-wave PAW DFT in our DFT code, at Γ, in fixed periodic cells with one added atom of the guest. Many starts were proposed by a learned potential, and r²SCAN found every structure here, with a cutoff of 330 eV, coarse grids and a held total spin. Energies are single points at those structures, with a free spin and the program's search for lower electronic states, in r²SCAN, r²SCAN+rVV10 and PBEsol at 570 eV, and in HSE06 and DD-PBE0 at 510 eV. (The cutoffs are smooth, and the program's warnings quote their upper ends, 10% higher.) Another method may prefer another site, spin or path than r²SCAN's. DD-PBE0 is PBE0 with 1/ε∞ of exact exchange, here 0.39. A full shell with a wide gap was tested for a magnetic state only in r²SCAN. There is no spin–orbit coupling, and no thermal or zero-point term. A cell's highest filled and lowest empty Kohn–Sham levels are given where they lie at the guest, shifted for its images, which can put them outside the gap.", "cells": "The film is modelled by 6 periodic cells, with no surface, which were chosen from 32 for a low energy, a wide gap and few dangling bonds. First learned NEP potentials quenched them from the melt at a median rate of about 4 K/ps and a chosen density, with springs against gas molecules, and the learned PET-MAD-S 1.6 annealed those. r²SCAN, in an earlier build of our DFT code, then aged each by keeping whichever of over 100 local disturbances lowered it, and r²SCAN+rVV10 relaxed it to zero stress. This record uses 2 of them.", "check_against_measurements": "This film and charge haven't been checked. In the method's main check, which it missed, singly charged ions' barriers in SiO₂ and As₂Se₃ were about a quarter too low. Six looser comparisons were from 56% too low to 31% too high, and four disputed or doubtful measurements were missed by factors of 2 to 9.", "known_errors": "Cells' barriers scatter by a median 21% of their mean. A missed chain leaves a barrier too high, and a missed site too low. Searched twice as hard from another seed, 11 barriers under 2.8 eV moved by a mean of 7% (37% at worst). Higher ones are usually too high: 11 moved by a mean of 12% (39% at worst), mostly downwards. The RPA, at r²SCAN's structures, differed from 113 full shells' barriers by a mean of 4%, and VASP's r²SCAN from 14 barriers by 1%. In cells four times as large, 9 barriers at charge +1 moved by a mean of 1.4%, and 3 other saddles weren't found again. Real films have rarer and deeper traps, and other defects, than a few small cells do.", "film_alone": {"atoms_in_a_cell": {"N": 20, "O": 50, "Si": 40}, "density_g_per_cm3": 2.5, "r²SCAN_permittivity_at_Γ_as_a_median_of_three_cells": {"static": 4.71, "optical": 2.55}, "gap_at_Γ_eV": {"r²SCAN": 4.7, "r²SCAN+rVV10": 4.6, "PBEsol": 4.09, "HSE06": 5.65, "DD-PBE0": 7.7}}, "definitions": "A cell's barrier is the highest top on the lowest chain of hops found that takes the guest from its lowest site to a site at least 10 Å away, and counts from the lowest site. The search, in r²SCAN, pulled the guest from the low sites in many directions, ran elastic bands between some of them, converged the saddles that mattered, and relaxed to both sides of each. The other methods were run only at the first site and r²SCAN's one or two highest tops, so they can miss their own highest. It's that atom's own barrier, with no field and no other defect. The charge is the whole cell's, and the barrier has no correction for its images. The film's strain energy is that of its atoms as they stand, with the guest taken away, over the untouched film. Its lasting change compares the last site with the first, each emptied and relaxed. Two of the film's atoms count as bonded up to 0.33 Å over their covalent radii's sum, unless both are Si, Ge, B or P and they share two or more N, O or C neighbours. A bond is listed as broken or made only if their distance also changes by over 0.5 Å, and a metal's contacts with metals, Si or Ge aren't listed.", "this_charge's_mean_energy_over_the_stablest_at_mid-gap_eV": {"r²SCAN": 0.3, "HSE06": 0.61}, "mean_barrier_eV": {"r²SCAN": 1.25, "r²SCAN+rVV10": 1.26, "PBEsol": 1.21, "HSE06": 1.25, "DD-PBE0": 1.27}, "methods_spread_percent_of_r²SCAN's": 5, "methods_agree_on_the_cells'_order": true, "rates": {"about": "log₁₀ of the rate a second of such a move, from each method's mean barrier, with an assumed prefactor of 10¹³ a second, no field, and the film and the charge unchanged. An error of 0.2 eV is 1.5 powers of ten at 400 °C.", "100 °C": {"r²SCAN": -3.9, "r²SCAN+rVV10": -4.0, "PBEsol": -3.3, "HSE06": -3.9, "DD-PBE0": -4.2, "r²SCAN's_slowest_and_fastest_cells": [-5.5, -2.3]}, "400 °C": {"r²SCAN": 3.6, "r²SCAN+rVV10": 3.6, "PBEsol": 3.9, "HSE06": 3.6, "DD-PBE0": 3.5, "r²SCAN's_slowest_and_fastest_cells": [2.7, 4.5]}}, "by_cell": {"cell 1": {"search": "179 pulls and 6 bands met 57 sites and 6 converged saddles, in 4,506 force calls, of which the last 3,630 gained little or nothing.", "barrier_eV": {"r²SCAN": 1.37, "r²SCAN+rVV10": 1.38, "PBEsol": 1.33, "HSE06": 1.37, "DD-PBE0": 1.4}, "r²SCAN": {"lowest_site": {"film's_bonds_changed": {"broken": {"Si–N": 1, "Si–O": 1}, "made": {"Si–O": 1}}, "neighbours_Å": "N 1.95, O 2.14, O 2.26", "guest's_Bader_charge_e": 0.92, "cell's_moment_μB": 1.0, "film's_strain_energy_eV": 2.78, "atoms_within_3.6_Å_of_the_guest_xyz": "N -0.06 -1.90 0.44; O -1.82 0.94 -0.64; O 0.47 -0.12 2.21; Si -0.05 -1.69 2.09; N -0.26 0.89 -2.76; Si -1.93 1.07 -2.29; Si -1.17 -2.99 -0.09; Si -3.13 0.86 0.35; O -2.90 -0.04 1.63; Si 1.46 0.69 3.16; O -2.67 -2.34 0.28; O 3.11 1.65 0.57"}, "highest_top": {"distance_from_the_lowest_site_Å": 5.5, "film's_bonds_changed_since_then": "none", "neighbours_Å": "O 1.95, O 1.96", "guest's_Bader_charge_e": 0.94, "cell's_moment_μB": 1.0, "film's_strain_energy_eV": 3.07, "atoms_within_3.6_Å_of_the_guest_xyz": "O 1.34 1.02 0.99; O -0.77 0.90 -1.55; Si 1.70 2.33 0.03; Si 0.20 2.26 -1.85; N 1.83 1.69 -1.56; Si 1.47 0.89 2.63; N 0.24 3.18 -0.37; Si -2.02 0.33 -2.50; O 0.82 -0.50 3.11"}, "hops": [{"top_eV": 1.37, "neighbours_at_the_top_Å": "O 1.95, O 1.96", "next_site_eV": 0.94, "neighbours_there_Å": "O 1.88, O 1.90, O 1.98, O 2.11, O 2.53", "guest_moves_Å": 8.2, "film's_largest_move_Å": 0.2, "lesser_sites_passed": 2}, {"top_eV": 1.23, "neighbours_at_the_top_Å": "O 1.79, O 1.92, O 1.98, O 2.04, O 2.50", "next_site_eV": 0.42, "neighbours_there_Å": "O 1.97, N 2.04, N 2.07", "guest_moves_Å": 4.2, "film's_largest_move_Å": 0.1}], "film's_bonds_changed_at_the_end": "none", "lasting_change_in_the_film_eV": 0.0}}, "cell 2": {"search": "202 pulls and 20 bands met 62 sites and 11 converged saddles, in 5,954 force calls, of which the last 3,660 gained little or nothing.", "barrier_eV": {"r²SCAN": 1.13, "r²SCAN+rVV10": 1.14, "PBEsol": 1.1, "HSE06": 1.14, "DD-PBE0": 1.13}, "r²SCAN": {"lowest_site": {"film's_bonds_changed": {"broken": {"Si–N": 1}}, "neighbours_Å": "N 1.96, O 2.18, O 2.30", "guest's_Bader_charge_e": 0.92, "cell's_moment_μB": 1.0, "guest's_Hirshfeld_moment_μB": 0.01, "highest_filled_level": {"over_the_film's_valence_edge_eV": 0.4, "share_on_the_guest": 0.0}, "lowest_empty_level": {"over_the_film's_valence_edge_eV": 3.18, "share_on_the_guest": 0.01}, "film's_strain_energy_eV": 2.93, "atoms_within_3.6_Å_of_the_guest_xyz": "N -1.79 0.07 -0.78; O 1.08 0.60 1.80; O 1.33 1.82 -0.41; Si 1.49 2.08 1.20; O 2.14 -1.56 1.13; Si -2.00 1.26 -1.92; Si -2.93 -1.16 -0.65; Si 2.21 -0.46 2.31; O -0.62 1.54 -2.81; O 1.87 -2.76 -1.00; O 0.29 3.00 1.75; O -2.18 2.57 0.94; O -1.15 -3.26 0.66"}, "highest_top": {"distance_from_the_lowest_site_Å": 10.3, "film's_bonds_changed_since_then": "none", "neighbours_Å": "O 1.99, O 2.03, O 2.16", "guest's_Bader_charge_e": 0.92, "cell's_moment_μB": 1.0, "film's_strain_energy_eV": 3.5, "atoms_within_3.6_Å_of_the_guest_xyz": "O 1.21 -1.49 0.51; O -0.45 1.91 0.55; O -2.15 0.00 0.17; Si -1.92 1.63 -0.17; O 2.51 0.28 -0.57; N 0.38 -1.51 -2.17; Si 2.49 -0.50 0.91; Si 1.06 -2.38 -0.87; O -1.54 1.59 -1.75; O -0.53 -0.12 2.95; N 2.10 0.37 2.31; Si 0.77 0.84 3.26; Si -3.20 -1.19 0.73; Si 0.04 3.14 1.55; Si -1.68 0.63 -3.04"}, "hops": [{"top_eV": 1.04, "top_is": "a site with next to no barrier beside it", "neighbours_at_the_top_Å": "O 1.79, O 1.95, O 1.98, N 2.13", "next_site_eV": 0.78, "neighbours_there_Å": "O 2.01, O 2.13, O 2.19", "guest_moves_Å": 8.9, "film's_largest_move_Å": 0.6, "lesser_sites_passed": 4}, {"top_eV": 1.13, "neighbours_at_the_top_Å": "O 1.99, O 2.03, O 2.16", "next_site_eV": 0.77, "neighbours_there_Å": "O 1.92, O 1.94, O 1.98, O 2.12", "guest_moves_Å": 2.7, "film's_largest_move_Å": 0.4}], "film's_bonds_changed_at_the_end": "none", "lasting_change_in_the_film_eV": 0.0}}}, "doubts": ["Some of these results are doubtful; see the notes after them."], "notes_on_the_results": {"doubts": ["At the lowest site in cell 1, in r²SCAN, r²SCAN+rVV10, PBEsol, HSE06 and DD-PBE0, much of the spin lies in the film, away from the guest.", "At the highest top in cell 1, in r²SCAN, r²SCAN+rVV10, PBEsol, HSE06 and DD-PBE0, much of the spin lies in the film, away from the guest.", "At the highest top in cell 2, in r²SCAN, r²SCAN+rVV10, PBEsol, HSE06 and DD-PBE0, much of the spin lies in the film, away from the guest."]}, "run_times": ["further relaxations at one charge, in r²SCAN at the searches' cutoff, in our DFT code, 2 runs (111 atoms): 1,474 to 1,746 s each on 16 vCPUs (AMD EPYC, Intel Xeon).", "a stretch of the search for hops, in r²SCAN at the searches' cutoff, in our DFT code, 5 runs (111 atoms): 2,007 to 7,621 s each on 16 vCPUs (AMD EPYC, AMD EPYC 9755, Intel Xeon).", "single points in r²SCAN, with the search for lower states, in our DFT code, 4 runs (110 to 111 atoms): 247 to 1,088 s each on 8 vCPUs (AMD EPYC, Intel Xeon).", "single points in r²SCAN, then r²SCAN+rVV10, then PBEsol, with the search for lower states, in our DFT code, 6 runs (111 atoms): 137 to 577 s each on 8 vCPUs (AMD EPYC, Intel Xeon).", "single points in HSE06, then DD-PBE0, with the search for lower states, in our DFT code, 3 runs (111 atoms): 24 to 31 s each on one H100.", "relaxations of the film with the guest taken out, in r²SCAN at the searches' cutoff, in our DFT code, 2 runs (110 atoms): 189 to 431 s each on 4 vCPUs (AMD EPYC, Intel Xeon).", "single points in HSE06, then DD-PBE0, with the search for lower states, in our DFT code, 3 runs (111 atoms): 333 to 656 s each on 16 vCPUs (Intel Xeon)."]}